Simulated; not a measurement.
{"formula": "HoTe", "space_group": "Fm-3m", "property": "plasma frequency and Fermi velocity", "method": {"name": "r²SCAN+rVV10", "program": "Our DFT code and BoltzTraP2 26.3.1", "known_error": "In our tests on 28 metals, its plasma frequencies missed the measured ones by 13% in the median and were mostly too high, most of all in the magnets Fe and FeSn, at 1.7 and 2.6 times the measured."}, "notes": ["BoltzTraP2 interpolated the bands from 120 irreducible k-points. The sums over the Fermi surface are at 300 K, without spin–orbit coupling. The plasma frequency is Drude's, unscreened. All electrons are taken to have one mean free path λ, which isn't calculated. Correlations that make electrons heavier are left out.", "The remaining notes are on the crystal's structure and ground state.", "A real form can lie above another if it is made at high pressure or temperature. DFT can also misrank two forms, as r²SCAN puts rutile above anatase, and hcp Co above bcc.", "Ho is calculated as trivalent, with its 4f electrons held in the core, so their moment and levels are left out. Its PAW file is pslibrary's, regenerated with an added f projector that was set by agreement with VASP.", "The ground state's values with spin–orbit coupling are our DFT code's without it, plus the changes that VASP finds in r²SCAN, since our DFT code can't add it with our PAW files that hold 4f electrons in the core."], "caution": "The crystal's structure or ground state is in some doubt; see the notes after the results.", "structure": {"cell": {"a": 6.078}, "sites": [["Ho", "4a", 0, 0, 0], ["Te", "4b", 0.5, 0.5, 0.5]], "relaxed_in": "r²SCAN+rVV10", "starting_structure": "a measured one from the Crystallography Open Database"}, "values": {"plasma_frequency_eV": 6.16, "rms_fermi_velocity_1e5_m_per_s": 8.74, "resistivity_times_mean_free_path_1e-16_ohm_m2": 11.8}, "ground_state": {"method": "r²SCAN+rVV10", "program": "our DFT code", "energy_above_hull_meV_per_atom": 41, "magnetic_order_without_4f_moments": "none"}, "notes_on_the_results": {"notes": ["On their own k-mesh, these sums have 0.53 states per eV and atom at the Fermi level.", "The remaining notes are on the crystal's structure and ground state.", "The crystal lies 41 meV per atom above another structure of this formula, one from OQMD in space group P6_3/mmc."]}, "run_times": {"this_property": ["Our DFT code, r²SCAN+rVV10 single point with band energies, 3 runs (2 atoms, 9×9×9 k-mesh): from 5 s (bands at 56 k-points) to 7 s (bands at 320 k-points) on 4 vCPUs (AMD EPYC), summing to 17 s.", "BoltzTraP2, band interpolation and Boltzmann transport, 2 runs (2 atoms, 5 bands): 8 s (56 irreducible k-points) and 9 s (120 irreducible k-points) on 4 vCPUs (Intel Xeon).", "Together these used 2.3 vCPU-minutes."]}}